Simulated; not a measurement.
{"material": "amorphous Ta₆₄Y₃₁Ti₅ oxide", "nominal_atomic_percent": {"O": 68.4, "Ta": 20.22, "Ti": 1.58, "Y": 9.79}, "how_its_cells_were_made": "The learned potential PET-MAD-S 1.6 cooled 6 melts of about 100 atoms (starting temperature 4400 to 4500 K) at 96 to 99 K/ps, with its pressure corrected to DFT's, to 45% of their starting temperature, and then to 300 K in a few ps. VASP, in r²SCAN+rVV10 without spin, then relaxed each glass's atoms and volume at 0 K. Springs kept the hot anions from pairing. So fast a quench leaves more disorder than a real glass has, and the composition may really crystallise or unmix.", "cells": 6, "density": {"method": "The volume that VASP's r²SCAN+rVV10 gave after the learned potential's quench.", "known_error": "It was 4% from the measured density (root mean square) in 45 oxide glasses and dense films.", "g_per_cm3": 6.89}, "thermal_conductivity": {"method": "Calculated by the harmonic theory of Allen and Feldman, in r²SCAN+rVV10 without spin, by our plane-wave PAW DFT code. That relaxed each cell's atoms again at its volume, to 0.003 eV/Å, and found its force constants by perturbation theory, at 500 eV and Γ. They were interpolated to 4×4×4 wavevectors, with the long-ranged forces of the Born charges. A mode's diffusivity sums its couplings to the others by the heat flux, and we gave that sum's delta function a Gaussian's standard deviation of 1 to 1.1 meV, which is four spacings of the lower half of the modes. The modes have Bose–Einstein statistics, and the structure is frozen at every temperature. Anharmonicity, the long free paths of sound waves, any electrons' heat and a film's interfaces are left out.", "known_error": "It usually reads low, and it failed its check on films. For about 55 bulk oxide glasses at room temperature, it gave a median 0.8 of the measured value, and 0.65 to 1.1 for eight in ten. About a quarter of those were measured as diffusivities, which we multiplied by our own heat capacities. For 19 oxide and nitride films the median was 0.8 too, but that range was 0.5 to 1.6, and it predicted the changes between one laboratory's films no better than assuming none. In–Zn and In–Ga–Zn oxides read 0.45 to 0.75, and no oxide of Hf or Zr could be checked. Other temperatures are nearly unchecked, and the cold values can be much lower still, as Si₃N₄'s was at 100 K.", "numerical_tests": "In tests on three to fourteen oxide cells each, other k-points, a higher cutoff or HSE06 moved the value at 300 K by under 2%. Twice the atoms moved Al₂O₃'s by 2%, and SiO₂'s by −1 ± 8%. VASP's force constants, with our own sum, agreed within 3% in two cells.", "cautions": ["Some of these results are doubtful; see the notes after them."], "at_300_k_w_per_m_k": 0.72, "its_standard_error_over_the_cells": 0.02, "by_cell_at_300_k_w_per_m_k": {"1": 0.64, "2": 0.732, "3": 0.672, "4": 0.774, "5": 0.714, "6": 0.785}, "thermal_diffusivity_at_300_k_mm2_per_s": 0.318, "by_temperature_w_per_m_k": {"100 K": 0.376, "150 K": 0.507, "200 K": 0.601, "250 K": 0.669, "300 K": 0.72, "400 K": 0.784, "500 K": 0.822, "600 K": 0.844}, "notes_on_the_results": {"cautions": ["In cell 3, some interpolated modes away from Γ are imaginary, and are left out."]}}, "minimum_thermal_conductivity": {"method": "Cahill and Pohl's formula, for comparison, with the speeds of sound from Voigt's averages of VASP's r²SCAN+rVV10 elastic constants. For those a learned potential proposed how the ions follow a strain.", "known_error": "For about 75 oxides and nitrides, the value at 300 K was a median 1.0 times the measured one, and 0.7 to 1.6 for eight in ten. Such cells' Young's moduli average about a fifth under the measured ones, so the speeds are probably a tenth low.", "longitudinal_and_transverse_speeds_km_per_s": [4.24, 2.26], "at_300_k_w_per_m_k": 0.79, "at_high_temperature_w_per_m_k": 0.85}, "thermodynamics": {"method": "Our harmonic sums over the same r²SCAN+rVV10 modes of our DFT code, at constant volume.", "known_error": "They weren't checked against measurements. They leave out anharmonicity, expansion, the glass transition and the configurational entropy.", "heat_capacity_j_per_g_k": {"100 K": 0.143, "150 K": 0.21, "200 K": 0.261, "250 K": 0.3, "300 K": 0.329, "400 K": 0.366, "500 K": 0.388, "600 K": 0.402}, "vibrational_entropy_at_300_k_j_per_k_and_mole_of_atoms": 20.6, "zero_point_energy_mev_per_atom": 69.3}, "vibrations": {"method": "Our sums over the same harmonic r²SCAN+rVV10 modes and Allen–Feldman diffusivities of our DFT code, with the cells pooled. A participation ratio is 1 where all atoms share a mode's energy equally.", "known_error": "They weren't checked against measurements. In four cells of various glasses, VASP's wavenumbers agreed within about 5 cm⁻¹ (root mean square). So small a cell describes the lowest band poorly, and overstates a localised mode's participation ratio.", "columns": ["per cent of the modes", "their mean diffusivity in mm²/s", "per cent of the conductivity at 300 K", "their mean participation ratio at Γ", "per cent of the infrared intensity at Γ, by the Born charges of every cell"], "by_wavenumber_per_cm": {"0 to 50": [2.5, 0.71, 7.4, 0.22, 0.1], "50 to 100": [8.3, 0.458, 15.7, 0.25, 0.8], "100 to 150": [9.2, 0.373, 14.0, 0.31, 1.6], "150 to 200": [9.5, 0.324, 12.2, 0.36, 3.1], "200 to 250": [8.9, 0.294, 10.0, 0.38, 5.8], "250 to 300": [7.9, 0.282, 8.1, 0.38, 8.2], "300 to 350": [7.2, 0.273, 6.8, 0.35, 8.2], "350 to 400": [7.3, 0.26, 6.1, 0.32, 8.8], "400 to 450": [6.3, 0.239, 4.5, 0.29, 7.0], "450 to 500": [5.2, 0.222, 3.2, 0.24, 6.8], "500 to 550": [4.0, 0.197, 2.0, 0.17, 7.1], "550 to 600": [3.9, 0.221, 2.0, 0.18, 10.2], "600 to 650": [3.8, 0.259, 2.1, 0.19, 8.4], "650 to 700": [4.0, 0.271, 2.1, 0.21, 8.8], "700 to 750": [2.7, 0.294, 1.3, 0.21, 6.1], "750 to 800": [2.2, 0.332, 1.1, 0.21, 3.7], "800 to 850": [2.1, 0.25, 0.7, 0.18, 1.8], "850 to 900": [2.7, 0.186, 0.6, 0.14, 2.1], "900 to 950": [1.8, 0.117, 0.2, 0.09, 1.3], "950 to 1000": [0.5, 0.038, 0.0, 0.05, 0.2]}}, "dielectric_response": {"method": "Perturbation theory in r²SCAN+rVV10 by our DFT code, on a shifted 2×2×2 mesh, with the ions' part from the harmonic modes at Γ. One soft mode can dominate that part in a cell, so these are medians over every cell.", "known_error": "These weren't themselves checked against measurements. In 356 oxide cells both constants were a median 2% above those of a method in VASP, whose static constant erred by about 25% against measured oxides. That one was 1.6 to 1.8 times too high for five of nine films with much La or Zr, and only 0.4 to 0.6 of the four highest measured constants, those of Nb₂O₅, SrTa₂O₆, LaLuO₃ and a bismuth borate.", "electronic_dielectric_constant": 4.15, "static_dielectric_constant": 17.8, "mean_born_charges_e": {"O": -2.38, "Ta": 5.71, "Ti": 4.63, "Y": 4.08}}, "run_times": ["r²SCAN+rVV10 relaxation, perturbation theory with a field and Allen–Feldman sums in our DFT code, 6 runs (98 to 102 atoms): 447 to 776 s each on 16 vCPUs (AMD EPYC)."]}